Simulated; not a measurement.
{"step": "SiHCl3* → SiCl3* + H*", "covered_by": "PF3*, 2 in the cell, or 1.7 a nm²", "face": "NiSi₂(111)", "about": "Part of a network of reactions for the thermal atomic layer deposition of NiSi2 on itself. The slab was cut from the crystal at rev-vdW-DF2's lattice (a = 5.437 Å), and is 10.9 Å thick, with its lowest 50% of atoms held and Si outermost. In rev-vdW-DF2 it had the lowest surface energy of 18 endings of 9 low-index faces that aren't polar, each in its smallest cell, at chemical potentials midway between those of the film's equilibria with its two neighbouring solids. In rev-vdW-DF2's tests of this slab with Cl, CO and an adatom, a finer k-mesh than the energies' moved an energy of adsorption by up to 0.02 eV (2.5%), a wider cell (where the site was the same) by 0.009 eV (1.1%), and more held layers by 0.01 eV (1.2%), where the percentages are of those energies' mean size.", "method": "Plane-wave PAW DFT in our DFT code. rev-vdW-DF2 made the structures and vibrations, from starts that learned potentials proposed, and r²SCAN+rVV10, optB88-vdW and RPBE are single points on those structures. optB88-vdW is close kin to rev-vdW-DF2, so their agreement shows little. RPBE has no dispersion, so it binds large fragments too weakly, to the slab and to each other. A star marks what is adsorbed. Energies are electronic, with no zero-point energy unless they say so. PET-MAD ran with D3 dispersion. The slab is Ni36Si72, with its lowest 54 atoms held, in a cell of 1.15 nm² by 30 Å, with a dipole correction. Its k-mesh is 2×2 shifted for structures and 3×3 shifted for energies, which are extrapolated from a Gaussian smearing of 0.2 eV. Each energy had a search for lower electronic states. rev-vdW-DF2's also tested for a magnet, and the other methods have spin only where it found one. In a bond or a structure the slab's atoms are marked (s) and the layer's (l), and z is from the slab's highest atom under the layer alone. Atoms count as bonded within 1.22 times the sum of their covalent radii plus 0.1 Å, and hollows of different stacking aren't told apart. Wavenumbers are with the slab held still, so by the reduced mass the stretch of a bond to one of its atoms is too low, by up to about half where that atom is much the lighter. The layer is held still too, so the stretch of a heavy atom's bond to one of its light atoms can be several times too low. The layer's copies are spectators, and whatever the equation names is added to them. Every structure has that same count, which stay whole on the slab but are arranged anew, and its energy is taken against the layer alone, as its own search arranged it, which needn't be the lowest way. What is added can squeeze the spectators into the rest of a small cell, which can cost more than on a wide face at this coverage. Only a metal atom that is added, bare or in a complex, may bond to spectators, and not if one of its ligands is their like. Any other bond to one counts as another species, and so as another step. Whether such a layer would form, or last at a process's temperature, isn't tested here. Each reactant and product is at its lowest found, in a cell of its own with the whole layer. But SiHCl3* was sought by landing the free molecule, so a lower form may lie behind a barrier. A path may pass through such a form, and the values still count from the given one.", "the_layer_alone_in_rev-vdW-DF2": {"copies_by_their_bonds": {"P to 1 Si": 2}}, "search": "The learned potential PET-MAD began 18 scans and 40 guesses with the bonds half made, tried tops in 64 further arrangements of the spectators, and refined the lowest. DFT tried 3 of its lowest paths, and a lower one may exist. Moves between sites, of the spectators too, are taken to be faster than the step.", "known_errors": ["Against 15 barriers of small molecules on Ru, Rh, Ir and NiAl, derived from measurements (three are those of functionals that match molecular beams, one of them RPBE), the mean absolute error was 0.41 eV (46% of the mean size) in rev-vdW-DF2, 0.50 (55%) in r²SCAN+rVV10, 0.35 (39%) in optB88-vdW and 0.16 (18%) in RPBE. On average rev-vdW-DF2 put the 7 from the gas 0.56 eV (77%) too low, the 5 splittings on the surface 0.29 eV (31%) too low and the 3 recombinations 0.28 eV (22%) too high. In rev-vdW-DF2, 29 differences between them of over 0.2 eV (0.87 on average) were 58% off, and 86% had the right sign. So rev-vdW-DF2 missed our pass mark (0.2 eV and 25%, with differences under 50% off and 85% right in sign). RPBE met it. Trends between faces are barely tested. No measured case had a halogen, a precursor or a large ligand, or was on Mo or a silicide.", "That check is of clean faces. Among spectators only two values were checked, water's binding among O on Ru and CO's barrier to burning among O on Rh (with 0.44 of a layer, against the measured 0.5), and the mean absolute error was 0.18 eV (20% of the mean size) in rev-vdW-DF2, 0.33 (37%) in r²SCAN+rVV10, 0.18 (21%) in optB88-vdW and 0.27 (30%) in RPBE. These are too few for a pass.", "A lower arrangement may exist. A fragment that is no step's reactant has seldom had such a start.", "Of 161 random states and tops on covered faces, a search twice as long from another seed found one lower by over 0.1 eV for 29 (18%), by 1.12 eV at most, and only a higher one for 25. It found one for 1 of the 2 that had none.", "In 14 random cases with no spin in the narrower cells, VASP's r²SCAN+rVV10 gave the saddles' heights over their two ends within 0.008 eV of this program's on average (1.0% of their mean size), and 0.04 eV at worst."], "outcome": "The top is a saddle that was converged on DFT's forces, with a negative curvature along its mode. DFT relaxations from its two sides gave the structures before and after it. Those could stop at 0.05 eV/Å, so either may be a shelf and no true minimum.", "top_above_the_reactants_eV": {"covered": {"rev-vdW-DF2": 0.4, "r²SCAN+rVV10": 0.47, "optB88-vdW": 0.44, "RPBE": 0.58, "range": "0.18 eV, 38% of their mean size (0.07 eV without RPBE)"}, "clean": {"rev-vdW-DF2": 0.51, "r²SCAN+rVV10": 0.61, "optB88-vdW": 0.55, "RPBE": 0.66}}, "top_above_the_free_molecule_eV": {"covered": {"rev-vdW-DF2": -0.04, "r²SCAN+rVV10": 0.04, "optB88-vdW": -0.15, "RPBE": 0.8, "range": "0.95 eV, 369% of their mean size (0.19 eV without RPBE)", "signs": "differ"}, "clean": {"rev-vdW-DF2": 0.12, "r²SCAN+rVV10": 0.2, "optB88-vdW": 0.05, "RPBE": 0.9}}, "rise_of_the_top_from_the_clean_face_eV": {"rev-vdW-DF2": -0.16, "r²SCAN+rVV10": -0.16, "optB88-vdW": -0.2, "RPBE": -0.09, "range": "0.11 eV, 72% of their mean size (0.04 eV without RPBE)", "signs": "agree"}, "rates": {"about": "By transition-state theory, at kT/h over the highest in free energy of the top and the two sides, with no tunnelling, diffusion or count of equivalent paths. Where two fragments meet, a constant is per site, and is to be multiplied by both coverages. The adsorbate's atoms vibrate harmonically on a rigid slab, with imaginary modes and those under 50 cm⁻¹ raised to that, which understates the entropy of what is loosely bound. They leave out the layer's own vibrations and the entropy of its arrangements. The products apart have no energy here, so no rise to them is counted.", "°C": [200, 300, 400], "forward": {"rev-vdW-DF2_zero_point_change_to_the_top_eV": -0.08, "rev-vdW-DF2_prefactor_over_the_top_at_300_°C_per_s": "9.2e+11", "log10_rate_constant_per_s": {"rev-vdW-DF2": [8.5, 9.2, 9.6], "r²SCAN+rVV10": [7.8, 8.5, 9.1], "optB88-vdW": [8.1, 8.8, 9.3], "RPBE": [6.6, 7.6, 8.3], "range": [1.9, 1.6, 1.3], "range_without_RPBE": [0.7, 0.7, 0.5]}}, "from_the_gas": {"about": "Of an ideal gas that is trapped at every collision, and then either leaves or takes this step, on 15 sites a nm². It assumes a free way to where the path begins, which may be a ready hole in the layer, so the real chance may be orders of magnitude lower.", "collisions_per_site_and_s_at_10_Pa": [6900.0, 6300.0, 5800.0], "log10_chance_per_collision_if_the_way_in_is_free": {"rev-vdW-DF2": [-3.3, -3.3, -3.2], "r²SCAN+rVV10": [-4.2, -4.0, -3.8], "optB88-vdW": [-2.1, -2.3, -2.4], "RPBE": [-12.2, -10.7, -9.5], "range": [10.1, 8.4, 7.1], "range_without_RPBE": [2.1, 1.7, 1.4]}}}, "in_rev-vdW-DF2": {"apart": {"SiHCl3*": "it lies clear of the slab", "H*": "H to 1 Si"}, "along_the_path": {"before": {"eV_against_the_top_on_the_structures_mesh": -0.45, "parting_Si2–H3_Å": 1.48, "bonded": "it lies clear of the slab"}, "top": {"eV_against_the_top_on_the_structures_mesh": 0.0, "parting_Si2–H3_Å": 1.59, "bonded": "Si to 1 Si"}, "after": {"eV_against_the_top_on_the_structures_mesh": -1.31, "parting_Si2–H3_Å": 3.98, "bonded": "Si to 1 Si; H to 1 Si"}}, "at_the_top": {"bonds_to_the_slab_Å": {"Si2–Si(s)": [2.69]}, "own_bonds_Å": {"Cl1–Si2": 2.11, "Si2–H3": 1.59, "Si2–Cl4": 2.12, "Si2–Cl5": 2.08}, "bader_charge_e": -0.35, "bader_charges_e": {"Cl1": -0.73, "Si2": 2.36, "H3": -0.52, "Cl4": -0.73, "Cl5": -0.74}, "work_function_eV": {"the_layer_alone": 4.33, "with_it": 5.1}, "wavenumbers_cm-1": "143i 20 31 39 84 105 152 169 192 315 439 493 541 838 1383", "to_the_nearest_spectators_Å": ["Cl1–F(l) 3.59", "Cl5–F(l) 3.59"], "structure_Å": "Cl1 0.00 0.00 3.93; Si2 0.26 -1.51 2.48; H3 0.80 -0.44 1.43; Cl4 -1.43 -2.68 2.97; Cl5 1.94 -2.58 3.10; Si(s) 0.10 -2.63 0.03; F(l) -0.95 3.35 3.07; F(l) 4.51 -0.08 2.99"}}, "notes": ["In RPBE the reactant lies above the free molecule at this structure, so barriers and rates from that state mean little there."], "doubts": ["Some of these results are doubtful; see the notes after them."], "notes_on_the_results": {"doubts": ["In rev-vdW-DF2 2 of 5 starts of H* didn't stay as they were. The lowest of those bonded to a spectator, or changed or pushed off one, 0.22 eV below the given state, which may be short-lived."]}, "run_times": ["a search for a fragment's layers with the learned potential PET-MAD (144 atoms): 3,262 s on 16 vCPUs (AMD EPYC).", "anneals by molecular dynamics, and relaxations with a learned potential, and not DFT (116 atoms): 118 s on one shared H100.", "relaxations with a learned potential, and not DFT (116 atoms): 2 s on one shared H100.", "rev-vdW-DF2 relaxation of a slab in our DFT code, 4 runs (116 atoms): 98 to 170 s each on 16 vCPUs (AMD EPYC).", "rev-vdW-DF2 single point on a slab in our DFT code, with a search for lower electronic states, 4 runs (116 to 121 atoms): 29 to 580 s each on 16 vCPUs (AMD EPYC, Intel Xeon).", "a search for a fragment's poses with the learned potential PET-MAD (113 atoms): 843 s on 16 vCPUs (Intel Xeon).", "a search for a step's saddles with the learned potential PET-MAD, 2 runs (113 to 121 atoms): 2,651 to 2,707 s each on 16 vCPUs (AMD EPYC).", "a search for a fragment's poses among spectators with the learned potential PET-MAD (121 atoms): 703 s on 16 vCPUs (Intel Xeon).", "rev-vdW-DF2 search for a saddle and its ends in our DFT code, with the learned potential PET-MAD choosing the steps (121 atoms): 2,039 s on 16 vCPUs (Intel Xeon).", "r²SCAN+rVV10 single point on a slab in our DFT code, with a search for lower electronic states, 2 runs (116 to 121 atoms): 179 to 581 s each on 16 vCPUs (AMD EPYC, Intel Xeon).", "optB88-vdW single point on a slab in our DFT code, with a search for lower electronic states, 2 runs (116 to 121 atoms): 109 s each on 16 vCPUs (Intel Xeon).", "RPBE single point on a slab in our DFT code, with a search for lower electronic states, 2 runs (116 to 121 atoms): 116 to 180 s each on 16 vCPUs (Intel Xeon).", "rev-vdW-DF2 force constants of an adsorbate by finite differences in our DFT code (121 atoms): 679 s on 16 vCPUs (AMD EPYC)."]}